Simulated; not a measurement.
{"formula": "Ag8Zn3Al2", "space_group": "C2/m", "property": "relaxed structure and formation energy", "method": {"name": "r²SCAN", "program": "dft", "known_error": "On alloys and other crystals with few anions or none in our tests, it missed measured formation enthalpies by 0.05 eV per atom and volumes by 1.5% on average. Its competing phases and elements may have used any of our builds. Put on one zero, their energies agreed within 0.13 meV per atom in nine of ten, but about one magnetic run in fifty ended in another state."}, "notes": ["A learned potential took the relaxation's first steps, and DFT finished it. No distortion of lower symmetry was looked for, except any that an order of spins or orbitals brings, so the crystal may be unstable against one.", "The hull is built from a list of measured and predicted phases of these elements, in the same method. Most of those were relaxed by a learned potential and then loosely by DFT, which in a few left the potential's cell as it was.", "In our tests the cohesive energies of 22 transition metals missed by 0.4 eV per atom on average, and a compound carries its elements' errors in proportion.", "The states at the Fermi level are averaged over about 0.1 eV.", "A label such as Ag1 counts that element's sites, in the structure's order.", "The formation energy is relative to fcc Ag, hcp Zn and fcc Al.", "Our list of phases has no other structure of this formula, so none was compared."], "structure": {"cell": {"a": 11.325, "b": 7.455, "c": 5.412, "beta": 99.35}, "sites": [["Ag", "4i", 0.1971, 0, 0.2987], ["Ag", "4i", 0.4107, 0, 0.6356], ["Ag", "8j", 0.1211, 0.3113, 0.9241], ["Zn", "2a", 0, 0, 0], ["Zn", "4h", 0, 0.173, 0.5], ["Al", "4i", 0.1972, 0, 0.779]], "relaxed_in": "r²SCAN", "before_relaxation": {"source": "a calculated one from the Alexandria database", "space_group": "C2/m", "cell": {"a": 11.497, "b": 7.602, "c": 5.397, "beta": 98.72}, "sites": [["Ag", "4i", 0.1956, 0, 0.3013], ["Ag", "4i", 0.4093, 0, 0.633], ["Ag", "8j", 0.1217, 0.3109, 0.9217], ["Zn", "2a", 0, 0, 0], ["Zn", "4h", 0, 0.1742, 0.5], ["Al", "4i", 0.1995, 0, 0.7855]]}}, "values": {"formation_energy_eV_per_atom": 0.026, "energy_above_hull_meV_per_atom": 85, "cohesive_energy_eV_per_atom": 2.63, "band_gap_eV": 0.0, "states_at_fermi_level_per_eV_per_atom": 0.27, "unenhanced_sommerfeld_coefficient_mJ_per_K2_per_mol_of_atoms": 0.63, "density_g_per_cm3": 8.2, "volume_Å3_per_atom": 17.34, "magnetic_order": "none", "dimensions_of_bonding": 3, "is_polar": false, "nearest_neighbours_Å": {"Ag–Zn": 2.53, "Zn–Zn": 2.58, "Ag–Al": 2.6}, "neighbours": {"Ag1": "3 Zn (1 at 2.53 and 2 at 2.94 Å), 2 Al at 2.60 and 2.81 Å and 5 Ag (1 at 2.78, 2 at 2.91 and 2 at 3.11 Å)", "Ag2": "1 Al at 2.66 Å, 8 Ag at 2.69 to 3.31 Å and 2 Zn at 2.78 Å", "Ag3": "2 Al at 2.64 and 2.78 Å, 2 Zn at 2.68 and 2.76 Å and 8 Ag at 2.81 to 3.31 Å", "Zn1": "6 Ag (2 at 2.53 and 4 at 2.76 Å), 2 Al at 2.70 Å and 4 Zn at 3.00 Å", "Zn2": "3 Zn (1 at 2.58 and 2 at 3.00 Å), 6 Ag (2 at 2.68, 2 at 2.78 and 2 at 2.94 Å) and 2 Al at 2.80 Å", "Al": "7 Ag at 2.60 to 2.81 Å and 3 Zn (1 at 2.70 and 2 at 2.80 Å)"}, "lowest_mixture_of_other_formulas": [{"formula": "Ag3Al", "space_group": "R3", "share_of_atoms": 0.615, "formation_energy_eV_per_atom": -0.064, "structure_is_from": "the Materials Project"}, {"formula": "Ag6Zn7", "space_group": "R-3m", "share_of_atoms": 0.2, "formation_energy_eV_per_atom": -0.052, "structure_is_from": "Alexandria"}, {"formula": "AgZn2", "space_group": "Fd-3m", "share_of_atoms": 0.185, "formation_energy_eV_per_atom": -0.048, "structure_is_by_analogy": true}], "energy_above_that_mixture_meV_per_atom": 85}, "notes_on_the_results": {"notes": ["No lower state came from starting with parallel spins."]}, "run_times": {"relaxation_and_ground_state": ["The learned potential PET-MAD, first guess at the structure, which DFT may not use (13 atoms): 16 s on 4 vCPUs (AMD EPYC).", "r²SCAN single point, 2 runs (13 atoms): 25 s (180 k-points, light settings) and 32 s (50 k-points, spin-polarised) on 4 vCPUs (Intel Xeon).", "r²SCAN single point, 3 runs (13 atoms): from 6 s to 30 s (both of those: 180 k-points, spin-polarised, light settings) on 16 vCPUs, summing to 57 s.", "r²SCAN relaxation, 2 runs (13 atoms): 20 s (192 k-points, 5 steps) and 30 s (432 k-points, 4 steps) on 16 vCPUs (Intel Xeon).", "r²SCAN single point with band energies (13 atoms, 216 k-points, bands at 303 k-points): 46 s on 16 vCPUs (Intel Xeon).", "Together these used 46 vCPU-minutes."]}}